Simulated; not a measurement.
{"material": "amorphous B₅₀Y₂₉Mg₁₂Ti₉ oxide", "family": "silicate glasses and oxynitrides", "design": {"base": "B", "second": "Mg", "second_percent": 12, "third": "Ti", "third_percent": 9, "fourth": "Y", "fourth_percent": 29, "nitrogen": 0}, "nominal_atomic_percent": {"B": 20.12, "Mg": 4.83, "O": 59.76, "Ti": 3.62, "Y": 11.67}, "method": "One cell of this glass, which learned potentials quenched from the melt and DFT then relaxed. One cell's values scatter about the glass's. Springs kept the hot anions from pairing. So fast a quench leaves more disorder than a real glass has, and the composition may really crystallise or unmix. VASP then calculated the cells in r²SCAN+rVV10 at one k-point, without spin. A cell counts as relaxed if no force is over 0.15 eV/Å. A learned potential proposes how the ions follow a strain or a field, and directions in which it slides are pinned. That can leave one cell's modulus a fifth too high. The moduli are Voigt's averages, an upper bound. Neighbours are counted within 1.32 times the cation's usual distance to its three nearest anions, and their means are over the cations. The mean bond length averages each kind of bond's median. The formation energy is from the elements' crystals and molecules, whose runs had their own cutoff and k-meshes, with no correction. The electrons' responses are plain r²SCAN's. The spectrum is of independent electrons on a finer mesh, with the empty bands raised by HSE06's shift. Tauc's line is fitted where α is 30,000 to 100,000 per cm, and no gap is given where it ends well below the cells' lowest transitions. The index is at 633 nm, from ε∞ in a finite field, with that spectrum's dispersion.", "check_against_measurements": {"summary": "Against measurements on dense films and bulk glasses of oxides and oxynitrides, this method's mean error, and its root-mean-square error in a change, were: density 1% low and 5% (45 cases); Young's modulus 18% low and 21% (29 cases); index 1% high and 3% (34 cases); dielectric constant κ 3% low and 37% (76 cases); Tauc gap 13% low and 23% (31 cases, and 1 with no value). Over amorphous materials of all sorts, they were 1% high and 2% for 50 bond lengths, and 1% high and 13% for 53 coordination numbers. No formation energy or thermal conductivity was compared.", "properties": {"density": {"bar": "met", "least_change_taken_as_resolved": "12%"}, "Young's modulus": {"bar": "missed, with an error in a change of 21% (23% among films), against a bar of 11% and 64% for predicting no change", "least_change_taken_as_resolved": "26%"}, "refractive index": {"bar": "missed, with an error in a change of 4.1% among films, against a bar of 3.5% and 19% for predicting no change", "least_change_taken_as_resolved": "7%"}, "dielectric constant κ": {"bar": "missed, with an error in a change of 37% (45% among films), against a bar of 15% and 90% for predicting no change", "least_change_taken_as_resolved": "57%"}, "Tauc gap": {"bar": "missed, with an error in a change of 23%, against a bar of 9% and 39% for predicting no change", "least_change_taken_as_resolved": "26%"}, "mean bond length": {"bar": "missed, with an error in a change of 2.7% among films, against a bar of 2% and 22% for predicting no change", "least_change_taken_as_resolved": "4%"}, "mean coordination number": {"bar": "missed, with an error in a change of 13% (15% among films), against a bar of 10% and 69% for predicting no change", "least_change_taken_as_resolved": "17%"}}}, "atoms_in_the_cell": {"B": 20, "Mg": 5, "O": 59, "Ti": 3, "Y": 12}, "density_g_per_cm3": 3.548, "youngs_modulus_gpa": 64.002, "mean_coordination": 4.575, "mean_bond_length_angstrom": 1.933, "formation_energy_ev_per_atom": -3.099, "static_dielectric_constant": 10.277, "refractive_index": 1.767, "tauc_gap_ev": 5.021, "bulk_modulus_gpa": 56.904, "shear_modulus_gpa": 24.381, "electronic_dielectric_constant": 3.057, "hse06_gap_between_levels_at_gamma_ev": 4.675, "failures": [], "structure_from_the_learned_potential": {"cubic_cell_side_angstrom": 10.54, "positions_angstrom": {"B": [[2.1, 5.7, 5.836], [5.606, 10.496, 6.217], [2.168, 8.623, 4.238], [4.569, 5.291, 0.5], [5.014, 7.687, 10.105], [8.982, 4.005, 7.468], [2.396, 6.05, 0.352], [3.176, 10.357, 5.893], [6.153, 5.77, 4.122], [4.883, 3.51, 4.71], [10.487, 8.754, 8.478], [8.253, 6.844, 2.919], [9.645, 4.721, 0.708], [7.252, 0.436, 3.135], [5.349, 3.127, 9.895], [0.788, 4.176, 2.223], [3.289, 0.42, 1.563], [8.214, 8.687, 7.773], [5.804, 4.96, 6.435], [9.905, 1.231, 10.349]], "Mg": [[3.538, 5.796, 3.348], [7.184, 6.19, 0.426], [5.599, 9.794, 8.582], [5.571, 0.927, 0.919], [7.246, 6.614, 7.336]], "O": [[5.293, 2.683, 8.622], [4.293, 8.586, 9.34], [6.522, 5.735, 5.548], [8.354, 4.529, 0.876], [4.265, 10.367, 6.761], [4.305, 4.006, 10.241], [3.592, 1.47, 0.729], [9.677, 3.994, 8.664], [3.179, 9.297, 4.954], [9.783, 0.575, 6.148], [8.896, 5.314, 6.965], [8.698, 8.2, 6.601], [2.164, 2.722, 8.445], [2.132, 5.334, 9.74], [7.418, 5.796, 3.335], [0.247, 3.118, 5.578], [5.715, 5.204, 1.219], [2.218, 0.745, 5.925], [2.722, 4.826, 4.933], [3.276, 5.488, 1.315], [8.329, 7.265, 1.649], [7.072, 9.686, 2.608], [9.517, 1.36, 9.077], [5.476, 4.407, 3.804], [6.126, 7.935, 0.28], [9.184, 7.271, 3.839], [8.21, 0.61, 4.09], [8.536, 3.391, 4.02], [4.488, 6.388, 10.012], [0.386, 5.282, 2.891], [6.547, 1.449, 2.576], [0.872, 6.181, 5.627], [0.063, 3.762, 1.095], [6.465, 0.444, 7.14], [5.239, 6.768, 3.786], [9.152, 9.152, 8.75], [10.098, 9.393, 1.912], [2.805, 6.055, 7.016], [1.016, 9.556, 8.349], [9.093, 0.932, 0.874], [6.317, 2.718, 0.192], [8.389, 2.932, 6.902], [4.216, 2.444, 4.338], [1.909, 7.31, 0.484], [4.313, 10.098, 1.795], [6.92, 8.476, 8.052], [0.86, 8.873, 4.287], [0.714, 1.245, 0.159], [1.895, 3.44, 2.425], [5.074, 3.845, 6.061], [2.65, 7.673, 3.359], [6.634, 0.115, 10.004], [2.087, 0.29, 2.219], [0.08, 1.432, 3.551], [5.761, 5.343, 7.706], [10.166, 5.868, 0.171], [8.057, 6.391, 9.198], [0.202, 7.391, 8.428], [5.872, 10.003, 5.019]], "Ti": [[9.357, 2.055, 4.983], [9.684, 5.885, 8.911], [0.242, 0.522, 1.984]], "Y": [[2.136, 2.998, 0.075], [6.994, 3.583, 2.282], [0.554, 7.5, 2.331], [7.352, 1.758, 8.605], [3.683, 4.212, 7.997], [9.327, 9.387, 4.888], [7.977, 9.327, 0.612], [9.661, 5.214, 4.848], [0.739, 1.228, 7.628], [5.028, 8.884, 3.425], [2.044, 2.499, 4.398], [2.447, 7.476, 8.723]]}}, "structure_relaxed_by_dft": {"cubic_cell_side_angstrom": 10.527, "positions_angstrom": {"B": [[2.107, 5.716, 5.867], [5.708, 10.434, 6.118], [2.176, 8.636, 4.132], [4.487, 5.268, 0.527], [4.953, 7.641, 10.063], [8.959, 4.188, 7.729], [2.355, 6.109, 0.313], [3.212, 10.384, 5.781], [6.189, 5.703, 4.219], [4.963, 3.462, 4.844], [10.444, 8.928, 8.435], [8.218, 6.773, 2.969], [9.633, 4.718, 0.826], [7.334, 0.357, 2.936], [5.245, 3.067, 9.954], [0.832, 4.148, 2.286], [3.196, 0.257, 1.413], [8.154, 8.788, 7.78], [5.933, 4.914, 6.561], [9.838, 1.24, 10.238]], "Mg": [[3.559, 5.787, 3.353], [7.103, 6.145, 0.489], [5.492, 9.841, 8.509], [5.532, 0.861, 0.953], [7.314, 6.662, 7.437]], "O": [[5.176, 2.627, 8.681], [4.269, 8.562, 9.282], [6.623, 5.689, 5.64], [8.326, 4.514, 0.904], [4.331, 10.34, 6.62], [4.207, 3.97, 10.3], [3.493, 1.373, 0.658], [9.752, 4.154, 8.878], [3.199, 9.368, 4.789], [9.668, 0.613, 5.991], [8.995, 5.491, 7.178], [8.633, 8.239, 6.632], [2.129, 2.811, 8.379], [2.04, 5.382, 9.703], [7.436, 5.69, 3.409], [0.261, 3.034, 5.573], [5.624, 5.183, 1.282], [2.246, 0.779, 5.878], [2.754, 4.83, 4.979], [3.215, 5.559, 1.305], [8.184, 7.224, 1.72], [7.008, 9.642, 2.405], [9.487, 1.472, 8.971], [5.522, 4.352, 3.918], [6.013, 7.869, 0.327], [9.177, 7.198, 3.871], [8.5, 0.447, 3.665], [8.535, 3.286, 4.02], [4.446, 6.327, 9.946], [0.387, 5.201, 3.017], [6.56, 1.416, 2.6], [0.847, 6.127, 5.696], [0.064, 3.742, 1.171], [6.509, 0.443, 7.075], [5.27, 6.709, 3.882], [9.104, 9.323, 8.702], [10.017, 9.229, 1.669], [2.842, 6.133, 7.013], [0.97, 9.706, 8.166], [9.02, 0.855, 0.748], [6.233, 2.689, 0.261], [8.22, 3.221, 7.2], [4.293, 2.387, 4.483], [1.917, 7.389, 0.428], [4.271, 10.036, 1.787], [6.882, 8.518, 8.13], [0.855, 8.896, 4.189], [0.651, 1.237, 0.106], [2.0, 3.475, 2.415], [5.145, 3.83, 6.187], [2.641, 7.611, 3.337], [6.534, 0.102, 9.964], [1.947, 10.45, 1.876], [0.335, 1.468, 3.378], [5.894, 5.317, 7.831], [10.182, 5.927, 0.428], [8.139, 6.619, 9.386], [0.176, 7.56, 8.553], [6.062, 9.872, 4.962]], "Ti": [[9.54, 1.904, 4.633], [9.758, 6.032, 9.107], [0.164, 0.372, 1.833]], "Y": [[2.06, 2.966, 0.039], [6.956, 3.546, 2.306], [0.53, 7.423, 2.266], [7.275, 1.777, 8.599], [3.69, 4.3, 8.049], [9.316, 9.271, 4.872], [7.901, 9.174, 0.408], [9.604, 5.12, 4.979], [0.663, 1.424, 7.448], [5.098, 8.804, 3.341], [2.148, 2.606, 4.428], [2.408, 7.565, 8.671]]}}, "run_times": ["melt and quench on the learned potential PET-MAD-S 1.6 (with VASP's single points, to correct its pressure), 6 runs (99 to 102 atoms): 5,230 to 7,485 s each on 4 vCPUs (AMD EPYC).", "r²SCAN+rVV10 relaxation in VASP, 6 runs (99 to 102 atoms): 316 to 1,251 s each on 16 vCPUs (AMD EPYC).", "r²SCAN response to a field in VASP, 4 runs (99 to 102 atoms): 980 to 2,741 s each on 16 vCPUs (AMD EPYC).", "r²SCAN+rVV10 force constants in VASP, 4 runs (99 to 102 atoms): 330 to 739 s each on 16 vCPUs (AMD EPYC, Intel Xeon).", "r²SCAN+rVV10 elastic constants in VASP, 6 runs (99 to 102 atoms): 673 to 1,253 s each on 16 vCPUs (AMD EPYC).", "HSE06 levels in VASP, 4 runs (99 to 102 atoms): 224 to 325 s each on 16 vCPUs (AMD EPYC).", "r²SCAN optical spectrum in VASP, 4 runs (99 to 102 atoms): 298 to 660 s each on 16 vCPUs (AMD EPYC, Intel Xeon)."]}